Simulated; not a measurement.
{"formula": "LaRuGa3", "space_group": "Pm-3m", "property": "optical response and colour of a metal", "method": {"name": "r²SCAN", "program": "dft", "known_error": "In our tests on 21 metals, its reflectance near 633 nm missed the measured one by 4 percentage points in the median, but by 19 to 28 in copper, TiN and AuAl₂, and in an earlier test by 38 in VN."}, "notes": ["The spectrum is that of independent particles, without local fields or spin–orbit coupling. The free electrons' damping isn't calculated, but taken as 0.1 eV. The transitions between bands are smeared by 0.1 eV, and their lifetimes, which would smooth peaks and dips, are left out.", "A reflectance is a flat surface's at normal incidence, and the colour is that of its mirror reflection in daylight. They and ε are means over polarisations. The film is free-standing and has that mean ε, and the sunlight is AM1.5G. The sphere is far smaller than the wavelength, and a value for a range is a mean over photon energy. The dip is the lowest clear local minimum from 390 to 750 nm, and its place is only rough.", "r²SCAN misplaces the f levels of La, so the transitions from or to them are unreliable.", "The lowest plasmon is taken as the first energy at which ε₁ rises through zero with an ε₂ under 2, or under 5 if that zero is sharp. The strongest peak of energy loss can lie far higher. Over 8 eV ε₁ often grazes zero, so the plasmon can be many eV wide, and another zero could have counted. Its energy hasn't been tested against measurement."], "caution": "The crystal's structure or ground state is in some doubt; see the notes after the results.", "values": {"unscreened_plasma_energy_of_free_electrons_eV": 2.62, "lowest_plasmon_eV": 13.27, "interband_onset_eV": null, "reflectance_percent": {"450 nm": 50, "550 nm": 40, "633 nm": 42, "650 nm": 42}, "permittivity_at_633_nm": {"ε1": 9.0, "ε2": 14}, "dip_in_reflectance": {"wavelength_nm": 540, "reflectance_percent": 40}, "interband_ε2": {"0.5 eV": 16, "0.75 eV": 20, "1 eV": 28, "1.25 eV": 20, "1.5 eV": 14, "2 eV": 14, "3 eV": 17, "5 eV": 9.0}, "colour_CIELAB": {"L*": 70, "a*": 5, "b*": -8, "C*": 9}, "sunlight_absorbed_by_an_opaque_piece_percent": 54, "daylight_through_a_10_nm_film_percent": 31, "absorption_of_a_small_sphere_in_water_um2_per_um3": {"400 to 700 nm": 11, "700 to 1350 nm": 5.9}, "mean_interband_ε2_from_800_to_2500_nm": 21}, "structure": {"cell": {"a": 4.731}, "sites": [["La", "1a", 0, 0, 0], ["Ru", "1b", 0.5, 0.5, 0.5], ["Ga", "3c", 0, 0.5, 0.5]], "relaxed_in": "r²SCAN", "starting_structure": "a calculated one from the Alexandria database"}, "ground_state": {"method": "r²SCAN", "program": "dft", "energy_above_hull_meV_per_atom": 99, "magnetic_order": "none"}, "notes_on_the_results": {"notes": ["The mean ε₁ first rises through zero at 0.46 eV, but with an ε₂ of 23 that is too damped to count as a plasmon. The lowest zero that is sharp, or has little loss, is the plasmon at 13.27 eV.", "Up to 8 eV, the mean ε₂ of the transitions between bands has local peaks of 28 at 1.0 eV, 21 at 2.8 eV and 6.5 at 7.0 eV. It is already over 1 at 0.3 eV, the lowest energy that is looked at, so no onset is given. A clear window, in which it stays under 1 just above the plasmon, is looked for only where the plasmon lies under 5 eV.", "The absorption of a small sphere of it in water has no strong, clear peak between 0.5 and 5 eV, but rises to 60 μm² per μm³ by 5 eV. The sphere's plasmon needs ε₁ near −3.5 and a small ε₂.", "The remaining notes are on the crystal's structure and ground state.", "Another structure of this formula, one built by analogy with a form of GdRuGa₃, in space group Pm-3m too but with its atoms arranged differently, lies 32 meV per atom below the crystal."]}, "run_times": {"this_property": ["r²SCAN single point with independent-particle optics (5 atoms, 9×9×9 k-mesh, 82 bands, k·p interpolation between the k-points): 35 s on 4 vCPUs (Intel Xeon)."]}}